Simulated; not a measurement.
{"formula": "Ca2SiSe4", "space_group": "Pnma", "property": "point defect", "of": {"defect": "interstitial Si"}, "method": {"name": "HSE06 supercell at one k-point, with the atoms held where r²SCAN+rVV10 left them after a search in PBEsol, and corrected for its size", "program": "VASP 6.6.1, with our DFT code for the band gap and the permittivities, and pydefect 0.10.1 for the correction"}, "notes": ["Charges from +4 to −2 were calculated, in a supercell of 56 atoms whose images lie 10.7 Å apart. There, at one mean-value k-point, away from Γ, VASP relaxed 26 defect structures with PBEsol, and then, with r²SCAN+rVV10, the best at each charge that the defect held. A relaxation stops, often at its first step in the second functional, once it is predicted to gain under 4 meV more in the first or 8 meV in the second, and that gain is counted. One that runs out of steps may have up to 50 meV left. The size correction (after Kumagai and Oba) uses a static permittivity of 7.8 to 8.6 by axis.", "Each charge's spin was chosen at a k-point that splits degenerate levels, and in PBEsol unless another came close there, so a higher one may be the true one. Only its likeliest places were calculated, so a lower one may have been missed. Only the nearest neighbours are listed, so longer bonds may be left out.", "The remaining notes are on the crystal's structure and ground state.", "The gap in r²SCAN+rVV10 is typically 20 to 30% too narrow, by our tests."], "caution": "Some of these results are doubtful; see the notes after them.", "structure": {"cell": {"a": 14.038, "b": 8.527, "c": 6.521}, "sites": [["Ca", "4a", 0, 0, 0], ["Ca", "4c", 0.2275, 0.25, 0.4767], ["Si", "4c", 0.4074, 0.25, 0.9005], ["Se", "4c", 0.0586, 0.25, 0.7297], ["Se", "4c", 0.4085, 0.25, 0.2464], ["Se", "8d", 0.1702, 0.5399, 0.2606]], "relaxed_in": "r²SCAN+rVV10", "starting_structure": "a calculated one from the Materials Project"}, "values": {"host_band_gap_eV": 3.46, "stable_charges": [4, 2, 0, -1, -2], "transition_levels": [{"charges": "+4/+2", "above_valence_band_eV": 0.32, "below_conduction_band_eV": 3.13}, {"charges": "+2/0", "above_valence_band_eV": 1.45, "below_conduction_band_eV": 2.0}, {"charges": "0/-1", "above_valence_band_eV": 2.51, "below_conduction_band_eV": 0.95}, {"charges": "-1/-2", "above_valence_band_eV": 3.45, "below_conduction_band_eV": 0.0}]}, "ground_state": {"method": "r²SCAN+rVV10", "program": "our DFT code", "energy_above_hull_meV_per_atom": 8, "magnetic_order": "none"}, "notes_on_the_results": {"notes": ["VASP then ran HSE06 on seven of the defect's structures and on the perfect cell, with the atoms held. Those are the states that were stable in r²SCAN or might become so, and the hybrid hasn't tested any other charge. The valence-band top is the perfect cell's highest level, moved by r²SCAN's step from its k-point to the true top, and the gap of 3.5 eV is HSE06's by our DFT code.", "As the Fermi level rises through the gap, the defect's charge goes from +4 to +2, then 0, then −1, then −2. (+4/+2) lies 0.32 eV above the valence-band top and 3.13 eV below the conduction-band bottom. It takes more than one electron at once (negative U), and there the charge +3 lies 0.32 eV higher. (+2/0) lies 1.45 eV above the valence-band top and 2.00 eV below the conduction-band bottom. It takes more than one electron at once (negative U), and there the charge +1 lies 0.24 eV higher. (0/−1) lies 2.51 eV above the valence-band top and 0.95 eV below the conduction-band bottom. (−1/−2) lies 3.45 eV above the valence-band top and 0.00 eV below the conduction-band bottom.", "Counting from the valence-band top, the study from r²SCAN+rVV10's energies, in the same gap, has (+4/+2) at 0.23 eV; (+2/0) at 1.37 eV; (0/−1) at 2.35 eV; (−1/−2) at 3.34 eV.", "At a charge of +2, it has 3 Se at 2.51 to 2.53 Å and 1 Si at 2.92 Å. At a charge of 0, it has 1 Si at 2.27 Å and 1 Se at 2.31 Å, and one Se atom has moved 0.9 Å away from it. At a charge of +4, it has 4 Se at 2.28 to 2.33 Å, and one Ca atom has moved 1.1 Å away from it. At a charge of −1, with one unpaired electron and 50% of the atoms' spin on one Si, it has 1 Si at 2.31 Å, 1 Se at 2.33 Å and 2 Ca at 3.01 to 3.17 Å, and one Se atom has moved 1.2 Å away from it. At a charge of −2, it has 1 Si at 2.29 Å, 1 Se at 2.38 Å and 2 Ca at 2.90 to 3.01 Å, and one Se atom has moved 1.3 Å away from it.", "That near the conduction-band bottom, and at so high a charge, (−1/−2) may not lie in the gap at all, given the error of the correction for the cell's size.", "HSE06 often makes so wide a gap too narrow, by a few tenths of an eV or, in the widest, by over 2 eV, so levels may lie further from one edge or both than is given, and one just inside the true gap may be missed.", "The remaining notes are on the crystal's structure and ground state.", "Learned potentials relaxed some other structures of this formula and put them higher, and DFT didn't calculate them, so one may still be lower."], "on_the_method": {"known_error": "This sort of defect wasn't checked systematically, but donors' levels deeper than 0.1 eV were 0.3 eV from measured ones on average, and anion vacancies' 0.5 eV."}}, "run_times": {"this_property": ["Our DFT code, r²SCAN single point (28 atoms, 12 k-points): 21 s on 4 vCPUs (AMD EPYC).", "Our DFT code, r²SCAN single point (28 atoms, 48 k-points): 18 s on 16 vCPUs (AMD EPYC).", "Our DFT code, r²SCAN single point with band energies, 3 runs (28 atoms, 12 k-points): from 12 s (bands at 12 k-points) to 42 s (bands at 80 k-points) on 16 vCPUs (AMD EPYC), summing to 78 s.", "Our DFT code, HSE06 single point with band energies (28 atoms, 18 k-points, bands at 3 k-points): 4.7 min on 32 vCPUs (AMD EPYC).", "Our DFT code, r²SCAN single point with band energies (28 atoms, 30 k-points, bands at 4 k-points): 15 s on 16 vCPUs (AMD EPYC).", "Our DFT code, r²SCAN DFPT Γ-point phonons, permittivity and Born charges with their ground state (28 atoms, 24 k-points, further k-points of its own for the field's response): 3.1 min on 16 vCPUs (AMD EPYC).", "pydefect, finite-size charge corrections, 33 runs: 2 to 3 s each on 4 vCPUs (AMD EPYC), summing to 94 s.", "Its runs, timed or not, include those on the perfect crystal, and the semilocal search for the defect's structures."]}}